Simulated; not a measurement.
{"subject": "Diffusion of one Mo adatom on Cu(111) with Mn in a quarter of its top layer", "series": ["Adatoms on Cu(111) with Mn in a quarter of its top layer, in which the adatom changes", "Mo adatoms on Cu(111), with a solute in a quarter of its top layer, in which the solute changes"], "substrate": "The cell has Cu₆₀Mn₄ and one adatom, in 10.08 × 10.08 Å at 60°, and is 21.7 Å high. It was cut from the fcc crystal (a = 3.564 Å in PBEsol), with close-packed rows along x, and its lowest 32 atoms are held. The added element's arrangement is a chosen model, p(2×2), and wasn't compared with others, such as mixed, clustered or misfitted ones. In PBEsol the slab's moments of over 0.3 μB are all parallel. The clean slab was relaxed in each semilocal method, also from one random shake, which found nothing lower by over 0.02 eV. No other reconstruction was tried, whatever the real face does.", "method": {"PBEsol": "Plane-wave PAW in the DFT code, with a cutoff of 420 eV (the middle of a smooth one), 3 × 3 k-points centred on Γ, Gaussian smearing of 0.15 eV extrapolated to zero, and a dipole correction. Spin is collinear, with a free moment. Each site and saddle is converged to 0.03 eV/Å on DFT's own forces, and each saddle's DFT curvature along its path is negative or nearly zero, unless a doubt says otherwise. Forces had an SCF tolerance of 1e-6 eV an atom, which is looser than the default. Each energy had the default, and the program's search for lower electronic states. In a magnetic slab that search keeps the order of the slab's moments.", "r²SCAN+rVV10": "Converged in the same way at its own lattice constant (-0.1%), with a cutoff of 510 eV. PBEsol's points didn't give its barriers, so it had a search of its own, from those paths.", "RPBE": "Converged in the same way at its own lattice constant (+3.1%), with a cutoff of 420 eV. Its points began at PBEsol's, and it had no search of its own for other sites or paths.", "search": "The learned potential PET-OMat-S v1.0.0, corrected to this case's 41 PBEsol points, proposed the structures. From 10 unlike places it found 1 site and traced 3 paths between sites, and 3 exchanges with one surface atom, of which DFT followed the lowest if it came within about 0.6 eV of the hops. Every energy here is DFT's, but which sites a saddle joins, and the stability of each point in other directions, rest on that corrected potential.", "left_out": "The energies have no zero-point or thermal part, and no spin–orbit coupling. The cell is neutral, and the surface has no defects but those named."}, "known_errors": ["No measurement on a strained, capped, alloyed or partly covered metal was compared. Against 87 measured barriers on flat faces, mostly of metals, r²SCAN+rVV10's median error is 26% (0.08 eV), more often too high than too low, which misses our mark of 20%. Between cases that share an adatom or a substrate and differ by over 0.1 eV, it has the right order in 169 of 186 pairs, with a mean error of 47% of the mean difference. The measurements have errors too, and those of different laboratories sometimes differ severalfold. On the 67 that all three have, the median errors are 25% in r²SCAN+rVV10, 26% in PBEsol and 19% in RPBE.", "Against 26 measured adsorption energies of metal atoms, nearly all on metals, r²SCAN+rVV10's median error is 26% (0.53 eV; always guessing the measured median gives 15%), and it binds too strongly in 21. That misses our mark of 10%.", "A harder search from other starts, begun on another potential, was made for 24 random cases of this sort. It changed none of 31 barriers by over 0.03 eV, and 2 more had a value in only one of the searches. Rearranged structures are only met by chance, and it met one over 0.1 eV below the usual search's lowest in 1 of those cases. In one its lowest site was 1.6 eV (20%) higher.", "In 15 random cases on flat metals, two more layers with a finer k-mesh and more vacuum changed barriers by a mean of 0.01 eV (2% of their mean size) and at most 0.03 eV, and adsorption energies by a mean of 0.04 eV (1% or less of their mean size) and at most 0.14 eV. In 1 case the larger cell gave no barrier. In one more the two cells' lowest sites were unlike structures, 2.8 eV apart.", "In 11 random cases on flat metals, a wider cell changed barriers by a mean of 0.01 eV (3% of their mean size) and at most 0.07 eV, and adsorption energies by a mean of 0.04 eV (1% of their mean size) and at most 0.11 eV. In one more the two cells' lowest sites were unlike structures, 1.1 eV apart."], "meanings": "An adsorption energy is from the clean slab and the free atom, and is negative where the atom binds. A barrier for hopping is the highest saddle on the lowest route that was found from the adatom's lowest site to a copy of it, less that site's energy. A structure counts as rearranged, and not as a site, if an atom of the slab has left its place, or if the adatom lies over 2 Å below where it would touch the slab from above (by covalent radii). In an exchange the adatom takes a surface atom's place, and that atom becomes the adatom. Its barrier also counts from the lowest site.", "doubts": ["Some of these results are doubtful; see the notes after them."], "energies_eV": {"barrier for exchange with a surface atom": {"PBEsol": 1.4, "RPBE": 1.075}, "adsorption energy": {"PBEsol": -4.297, "r²SCAN+rVV10": -2.77, "RPBE": -2.759}}, "agreement_between_methods": ["The barrier for hopping spans 1.159 eV among these 3 methods, or 192% of their mean size.", "The adsorption energy spans 1.538 eV among these 3 methods, or 47% of their mean size.", "Of the easiest hop and exchange, the easiest hop is lower in PBEsol and RPBE.", "They agree on the sign of each energy that more than one of them gives."], "rates_per_second": {"about": "At 25, 100, 250 and 400 °C, for crossing one copy of that saddle from the site that its barrier counts from, by transition-state theory with no tunnelling or recrossing. Every method takes PBEsol's prefactors, which treat the adatom alone, on a held slab, as a quantum harmonic oscillator. The prefactors haven't been checked against measurements, and an error of 0.1 eV in a barrier changes a rate 49-fold at 25 °C and 5.6-fold at 400 °C.", "exchange with a surface atom": {"prefactor": "4.1e12, 4.0e12, 3.9e12, 3.9e12 (assumed to be that for hopping in the easiest direction, so these rates may be tenfold off or more)", "PBEsol": "8.8e-12, 4.9e-7, 1.3e-1, 1.3e2", "RPBE": "2.7e-6, 1.2e-2, 1.7e2, 3.5e4", "fastest_over_slowest": "3.1e5, 2.5e4, 1.4e3, 2.7e2"}}, "routes_in_PBEsol": {"barrier for exchange with a surface atom": "On the corrected potential the Cu atom that is pushed out ends 2.8 Å from where the adatom was."}, "sites_and_saddles_in_PBEsol": {"lowest site": {"place": "0.6 Å from the site atop an atom", "nearest_neighbours_A": "1 Mn at 1.91", "height_over_the_clean_slab's_outermost_atom_A": 1.48, "most_displaced_atom_of_the_slab": "Mn, by 0.30 Å", "adatom's_Bader_charge_e": 0.34, "adatom's_Hirshfeld_moment_muB_along_the_top_layer's": 0.9, "change_in_the_work_function_eV": -0.6, "atoms_around_the_adatom_A": "Mo 0.00 0.00 0.00; Mn 0.64 0.37 -1.76; Cu -1.98 0.31 -1.56; Cu -0.72 -1.87 -1.56; Cu -0.70 2.47 -1.52; Cu 1.79 -1.84 -1.52; Cu 1.81 2.51 -1.57; Cu 3.08 0.31 -1.57; Cu -0.71 -0.41 -3.68; Cu -3.24 -1.87 -1.58; Cu 0.54 1.82 -3.69; Cu 1.85 -0.44 -3.69"}, "saddle of the hop": {"energy_over_the_lowest_site_eV": 1.196, "place": "an hcp hollow (above an atom of the second layer)", "nearest_neighbours_A": "1 Cu at 2.48, 1 Cu at 2.50, 1 Cu at 2.51", "height_over_the_clean_slab's_outermost_atom_A": 1.8, "most_displaced_atom_of_the_slab": "Cu, by 0.11 Å", "adatom's_Bader_charge_e": 0.33, "adatom's_Hirshfeld_moment_muB_along_the_top_layer's": -3.53, "change_in_the_work_function_eV": -0.77, "adatom's_rough_share_of_the_motion_along_the_path": 0.75, "atoms_around_the_adatom_A": "Mo 0.00 0.00 0.00; Cu 0.03 -1.48 -1.99; Cu -1.29 0.82 -1.98; Cu 1.34 0.81 -1.96; Mn -2.46 -1.38 -1.71; Mn 2.52 -1.39 -1.72; Mn 0.03 2.94 -1.73; Cu 0.03 0.05 -3.99"}, "saddle of the exchange": {"energy_over_the_lowest_site_eV": 1.4, "nearest_neighbours_A": "1 Mn at 1.92", "height_over_the_clean_slab's_outermost_atom_A": 1.3, "most_displaced_atom_of_the_slab": "Cu, by 2.04 Å, with its neighbours 1 Cu at 2.27, 1 Mo at 2.45, 1 Mn at 2.55, 1 Cu at 2.59 Å", "adatom's_Bader_charge_e": 0.41, "adatom's_Hirshfeld_moment_muB_along_the_top_layer's": -1.08, "change_in_the_work_function_eV": -0.52, "adatom's_rough_share_of_the_motion_along_the_path": 0.46, "atoms_around_the_adatom_A": "Mo 0.00 0.00 0.00; Mn 0.89 0.83 -1.48; Cu -1.74 0.84 -1.51; Cu 0.19 -2.44 0.21; Cu 2.02 -1.40 -1.30; Cu -0.38 2.96 -1.40; Cu -2.88 -1.35 -1.39; Cu -0.42 0.05 -3.47; Cu 3.35 0.78 -1.41; Cu 2.13 3.01 -1.40; Mn -1.58 -3.48 -1.31; Cu 2.10 0.04 -3.47; Cu 0.93 -3.70 -1.54; Cu 0.83 -2.10 -3.44"}, "end of the exchange": {"nearest_neighbours_A": "2 Mn at 2.45, 1 Cu at 2.46, 2 Cu at 2.55, 2 Cu at 2.59, 1 Cu at 2.60, 2 Cu at 2.63", "height_over_the_clean_slab's_outermost_atom_A": -0.03, "most_displaced_atom_of_the_slab": "Cu, by 2.51 Å, with its neighbours 2 Cu at 2.38, 1 Mo at 2.46 Å", "place": "in the place of the atom that it pushed out", "adatom's_Bader_charge_e": 0.31, "adatom's_Hirshfeld_moment_muB_along_the_top_layer's": -0.81, "change_in_the_work_function_eV": -0.27, "atoms_around_the_adatom_A": "Mo 0.00 0.00 0.00; Mn -1.21 -2.13 0.06; Mn 1.24 2.11 0.06; Cu 1.45 -0.84 1.80; Cu -2.55 0.00 -0.05; Cu -1.28 2.21 -0.05; Cu -1.24 -0.75 -2.14; Cu 0.03 1.45 -2.14; Cu 1.29 -0.75 -2.13; Cu 2.63 0.00 -0.08; Cu 1.32 -2.28 -0.08; Cu -2.50 1.44 -2.12; Cu 0.03 -2.92 -2.13; Cu 2.54 1.44 -2.13"}}, "in_the_other_searches": {"r²SCAN+rVV10": {"lowest site": {"place": "an fcc hollow (above no atom of the second layer)", "nearest_neighbours_A": "2 Cu at 2.57, 1 Cu at 2.58", "size_of_the_adatom's_moment_muB": 3.96}, "saddle of the easiest hop": {"place": "a bridge", "nearest_neighbours_A": "1 Mn at 2.25, 1 Cu at 2.50", "size_of_the_adatom's_moment_muB": 3.46}}}, "clean_surface": {"work_function_eV": {"PBEsol": 4.82, "r²SCAN+rVV10": 4.67, "RPBE": 4.46}, "top_layer's_d_band_centre_from_the_Fermi_level_eV": {"PBEsol": {"Cu": -2.75, "Mn": -0.84}}, "largest_Hirshfeld_moment_of_an_atom_muB": {"PBEsol": 3.82, "r²SCAN+rVV10": 4.22, "RPBE": 4.04}}, "free_atom": {"moment_muB": {"PBEsol": 6.0, "r²SCAN+rVV10": 6.0, "RPBE": 6.0}}, "notes_on_the_results": {"doubts": ["The search in r²SCAN+rVV10 ended with a site or path that DFT hadn't converged and that might change a barrier.", "In r²SCAN+rVV10 the routes are those of an earlier round of the search. The last round's corrected potential lost one of them, or put its site or top at a point that DFT hadn't converged, within 0.1 eV.", "The separate search in r²SCAN+rVV10 gave a lower barrier for hopping in the easiest direction. Its saddle isn't quite PBEsol's, so the difference may be a missed path's, and not the functional's.", "The methods give the adatom unlike spins at its lowest site, with 0.9 μB in PBEsol, 4.0 μB in r²SCAN+rVV10 and 1.9 μB in RPBE."]}, "run_times": ["r²SCAN+rVV10 relaxation of a bulk metal in the DFT code (1 atoms): 8 s on 8 vCPUs (AMD EPYC).", "r²SCAN+rVV10 relaxation of a clean slab (64 atoms): 544 s on 16 vCPUs (AMD EPYC).", "PBEsol relaxation of a bulk metal in the DFT code (1 atoms): 7 s on 8 vCPUs (AMD EPYC).", "PBEsol relaxation of a clean slab, 2 runs (64 atoms): 39 to 320 s each on 16 vCPUs (AMD EPYC).", "search for sites and paths on the learned potential PET-OMat-S v1.0.0 (65 atoms): 202 s on 8 vCPUs (AMD EPYC).", "PBEsol single points that steer the search in the DFT code, 13 runs (65 atoms): 184 to 1,313 s each on 16 vCPUs (AMD EPYC, Intel Xeon).", "search for sites and paths on the learned potential PET-OMat-S v1.0.0, corrected to the DFT points so far, 14 runs (65 atoms): 109 to 410 s each on 8 vCPUs (AMD EPYC, Intel Xeon).", "PBEsol points that settle a minimum, and its search for lower states, in the DFT code, 3 runs (65 atoms): 870 to 1,980 s each on 16 vCPUs (AMD EPYC, AMD EPYC 9755, Intel Xeon).", "PBEsol points that settle a saddle, and its search for lower states, in the DFT code, 3 runs (65 atoms): 892 to 2,062 s each on 16 vCPUs (AMD EPYC, Intel Xeon).", "PBEsol single point of a clean slab, with the search for lower states, in the DFT code (64 atoms): 311 s on 16 vCPUs (AMD EPYC).", "PBEsol states of a free atom in the DFT code (1 atoms): 10 s on 8 vCPUs (AMD EPYC).", "PBEsol single points for the adatom's vibrations in the DFT code, 2 runs (65 atoms): 345 to 481 s each on 16 vCPUs (AMD EPYC, Intel Xeon).", "r²SCAN+rVV10 single point of a clean slab, with the search for lower states, in the DFT code (64 atoms): 504 s on 16 vCPUs (AMD EPYC).", "r²SCAN+rVV10 states of a free atom in the DFT code (1 atoms): 32 s on 8 vCPUs (AMD EPYC).", "r²SCAN+rVV10 points that settle a saddle, and its search for lower states, in the DFT code, 9 runs (65 atoms): 668 to 14,564 s each on 16 vCPUs (AMD EPYC, Intel Xeon, Intel Xeon 6975P-C).", "r²SCAN+rVV10 points that settle a minimum, and its search for lower states, in the DFT code, 4 runs (65 atoms): 1,090 to 11,375 s each on 16 vCPUs (AMD EPYC, Intel Xeon).", "r²SCAN+rVV10 single points that steer the search in the DFT code, 5 runs (65 atoms): 209 to 490 s each on 16 vCPUs (AMD EPYC, Intel Xeon 6975P-C).", "RPBE relaxation of a bulk metal in the DFT code (1 atoms): 6 s on 8 vCPUs (AMD EPYC).", "RPBE relaxation of a clean slab, 2 runs (64 atoms): 53 to 286 s each on 16 vCPUs (AMD EPYC).", "RPBE single point of a clean slab, with the search for lower states, in the DFT code (64 atoms): 270 s on 16 vCPUs (AMD EPYC).", "RPBE states of a free atom in the DFT code (1 atoms): 9 s on 8 vCPUs (AMD EPYC).", "RPBE points that settle a saddle, and its search for lower states, in the DFT code, 2 runs (65 atoms): 626 to 1,527 s each on 16 vCPUs (AMD EPYC, AMD EPYC 9755).", "RPBE points that settle a minimum, and its search for lower states, in the DFT code (65 atoms): 721 s on 16 vCPUs (AMD EPYC)."]}